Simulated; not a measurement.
{"formula": "CsSeO2F", "space_group": "P2_1/m", "property": "Bader charges", "method": {"name": "r²SCAN+rVV10, with Bader's analysis of the density", "program": "our DFT code", "known_error": "In our tests on over 100 crystals, our DFT code's and VASP's mean charges of an element differed by 0.01 e in the median, and by about 0.3 e at most, in perchlorates, where our DFT code's match a calculation with all the electrons."}, "notes": ["A Bader charge is not an oxidation state: in a salt it's usually smaller, and in an alloy it also counts how the atoms share the space.", "Our own script averages the atoms' charges, and gives any maximum of the density on a bond between two like atoms of a non-metal or metalloid to those atoms.", "The remaining notes are on the crystal's structure and ground state.", "The gap in r²SCAN+rVV10 is typically 20 to 30% too narrow, by our tests."], "caution": "The crystal's structure or ground state is in some doubt; see the notes after the results.", "values": {"mean_charges_e": {"Cs": 0.91, "Se": 2.06, "O": -1.14, "F": -0.7}, "mean_basin_volumes_Å3": {"Cs": 35.8, "Se": 16.1, "O": 18.3, "F": 17.1}}, "structure": {"cell": {"a": 4.773, "b": 6.403, "c": 7.66, "beta": 111.13}, "sites": [["Cs", "2e", 0.1532, 0.25, 0.323], ["Se", "2e", 0.4401, 0.25, 0.8654], ["O", "4f", 0.3811, 0.0434, 0.7301], ["F", "2e", 0.0675, 0.25, 0.8995]], "relaxed_in": "r²SCAN+rVV10", "starting_structure": "a calculated one, made by putting other elements into a structure from the Materials Project or the Crystallography Open Database and relaxing it with the learned potential PET-OMat"}, "ground_state": {"method": "r²SCAN+rVV10", "program": "our DFT code", "energy_above_hull_meV_per_atom": 31, "magnetic_order": "none"}, "notes_on_the_results": {"notes": ["The basins leave out 3% of the cell, where the density is under 0.001 electrons per bohr³.", "The remaining notes are on the crystal's structure and ground state.", "The crystal lies 31 meV per atom above another structure of this formula, one from our own calculations in space group Cm."]}, "run_times": {"this_property": ["Our DFT code, r²SCAN+rVV10 single point with Bader charges (10 atoms, 180 k-points): 15 s on 16 vCPUs (Intel Xeon)."]}}